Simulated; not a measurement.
{"formula": "CsOsIrP2", "space_group": "I-4m2", "property": "optical response and colour of a metal", "method": {"name": "r²SCAN", "program": "dft", "known_error": "In our tests on 21 metals, its reflectance near 633 nm missed the measured one by 4 percentage points in the median, but by 19 to 28 in copper, TiN and AuAl₂, and in an earlier test by 38 in VN."}, "notes": ["The spectrum is that of independent particles, without local fields or spin–orbit coupling. The free electrons' damping isn't calculated, but taken as 0.1 eV. The transitions between bands are smeared by 0.1 eV, and their lifetimes, which would smooth peaks and dips, are left out.", "A reflectance is a flat surface's at normal incidence, and the colour is that of its mirror reflection in daylight. They and ε are means over polarisations. The film is free-standing and has that mean ε, and the sunlight is AM1.5G. The sphere is far smaller than the wavelength, and a value for a range is a mean over photon energy.", "The lowest plasmon is taken as the first energy at which ε₁ rises through zero with an ε₂ under 2, or under 5 if that zero is sharp. The strongest peak of energy loss can lie far higher."], "structure": {"cell": {"a": 3.983, "c": 14.376}, "sites": [["Cs", "2a", 0, 0, 0], ["Os", "2c", 0, 0.5, 0.25], ["Ir", "2d", 0, 0.5, 0.75], ["P", "4e", 0, 0, 0.3347]], "relaxed_in": "r²SCAN", "starting_structure": "a calculated one from the Open Quantum Materials Database"}, "values": {"unscreened_plasma_energy_of_free_electrons_eV": 2.81, "least_unscreened_plasma_energy_over_polarisations_eV": 0.59, "polarisation_of_plasmon_and_onset": "across c", "lowest_plasmon_eV": 0.86, "interband_onset_eV": null, "width_of_clear_window_above_plasmon_eV": 0.0, "reflectance_percent": {"450 nm": 42, "550 nm": 38, "633 nm": 37, "650 nm": 37}, "permittivity_at_633_nm": {"ε1": 13, "ε2": 9.0}, "interband_ε2": {"0.5 eV": 2.9, "0.75 eV": 1.4, "1 eV": 3.2, "1.25 eV": 4.4, "1.5 eV": 5.0, "2 eV": 9.5, "3 eV": 11, "5 eV": 4.8}, "colour_CIELAB": {"L*": 68, "a*": 1, "b*": -3, "C*": 3}, "sunlight_absorbed_by_an_opaque_piece_percent": 64, "daylight_through_a_10_nm_film_percent": 36, "width_of_hyperbolic_range_eV": 0.35, "absorption_of_a_small_sphere_in_water_um2_per_um3": {"400 to 700 nm": 12, "700 to 1350 nm": 4.0}, "mean_interband_ε2_from_800_to_2500_nm": 3.3}, "ground_state": {"method": "r²SCAN", "program": "dft", "energy_above_hull_meV_per_atom": 0, "magnetic_order": "none"}, "notes_on_the_results": {"notes": ["The free electrons' plasma energy is 2.81 eV (3.4 across c and 0.6 along c). The plasmon is given for light polarised across c, where the crystal conducts best. With the transitions between bands, the lowest plasmon lies at 0.86 eV, where that polarisation's ε₁ rises through zero and ε₂, with the free electrons' part, is 3.9. With such a loss a zero counts only if its width is under a fifth of its energy, and this one's width is 0.16 eV, which depends on the assumed damping. By axis, the lowest plasmons are: 0.86 eV across c and none under 8 eV along c.", "Up to 8 eV, the mean ε₂ of the transitions between bands has local peaks of 15 at 2.7 eV and 8.9 at 4.2 eV. For light polarised across c, the ε₂ of the transitions between bands is already over 1 at 0.3 eV, the lowest energy that is looked at, so no onset is given. It is over 1 at the plasmon, so no clear window, in which it would stay under 1, opens there.", "Between 0.5 and 5 eV, a small sphere of it in water absorbs with its most prominent peak at 0.80 eV, where its cross-section for each volume is 15 μm² per μm³ and ε is −3.6 + 3.9i for the polarisation that absorbs most. By 5 eV that cross-section has risen further, to 52. The sphere's plasmon needs ε₁ near −3.5 and a small ε₂.", "From 0.44 eV to 0.79 eV the crystal is hyperbolic: ε₁ is negative for one polarisation and positive for another, and in both larger in size than ε₂. The loss matters least at 0.50 eV, where ε is −33 + 13i across c and 4.9 + 1.7i along c. Its lower end is set by the positive ε₁, and just beyond it ε is 3.5 + 3.8i along c. Its upper end is set by the negative ε₁, and just beyond it ε is −3.6 + 3.9i across c."]}, "run_times": {"this_property": ["r²SCAN single point with independent-particle optics (5 atoms, 512 k-points, 71 bands, k·p interpolation between the k-points): 70 s on 4 vCPUs (Intel Xeon)."]}}